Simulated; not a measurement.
{"formula": "Sc6ZnP2S3", "space_group": "C2/m", "property": "orbital make-up of the electronic states", "method": {"name": "r²SCAN, with Löwdin's projections of the states", "program": "our DFT code", "known_error": "In our tests on 61 crystals, our DFT code and VASP agreed within 0.05 eV on a centre and 1 point on a share nine times in ten, but another choice of orbitals often changes a share by 10 to 60% of itself, and typically moves a centre by 0.1 eV, or by 0.3 for an early metal's d and 0.7 for a metal's p."}, "notes": ["Our DFT code projects the states on free atoms' orbitals, made orthogonal by Löwdin's method, and our own script averages over energy, so counts and shares are approximate.", "A shell's centre is the mean energy of the middle 80% of its filled states, over all its element's atoms, and its marks are the means around their 10% and 90% points. Its count includes its share of the bonds, so a formally empty shell has one too.", "In our tests against measurement (in arXiv:1505.05245 and arXiv:2007.11150), r²SCAN put the d states of Zn and Cd 1.6 to 3.2 eV too high.", "Energies are from the Fermi level, and states are counted down to −17 eV. A shell may have gaps between its marks, so its centre is a mean and needn't be a level. Weight in a distant band can pull a mark far out, and the centre too.", "Densities of states are of both spins, and are converged to about 5%, except beside narrow peaks and in dips. Those at the Fermi level are averaged over about 0.1 eV, so beside a steep edge they take in its tail.", "The rest of the states lies in shells that aren't named, such as most elements' outer s, or in no orbital, as between the atoms. Most metals' empty p shells aren't projected on, so their neighbours' counts and shares take in part of that weight.", "The d shell of Sc is wide enough to take in part of the neighbours' states, so its weight in the filled states and at the Fermi level can be too high."], "structure": {"cell": {"a": 16.396, "b": 3.697, "c": 7.566, "beta": 104.71}, "sites": [["Sc", "4i", 0.1684, 0, 0.0866], ["Sc", "4i", 0.1708, 0, 0.5753], ["Sc", "4i", 0.499, 0, 0.2599], ["Zn", "2a", 0, 0, 0], ["P", "4i", 0.3351, 0, 0.6698], ["S", "2c", 0, 0, 0.5], ["S", "4i", 0.3315, 0, 0.17]], "relaxed_in": "r²SCAN", "starting_structure": "a calculated one from the Alexandria database"}, "values": {"filled_shells": {"Sc 3d": {"electrons_per_atom": 2.0, "centre_eV": -2.89, "lower_mark_eV": null, "upper_mark_eV": -0.3}, "Zn 3d": {"electrons_per_atom": 9.9, "centre_eV": -7.43, "lower_mark_eV": -7.5, "upper_mark_eV": -7.4}, "P 3p": {"electrons_per_atom": 4.1, "centre_eV": -3.4, "lower_mark_eV": -5.2, "upper_mark_eV": -2.5}, "S 3p": {"electrons_per_atom": 4.8, "centre_eV": -5.13, "lower_mark_eV": -6.3, "upper_mark_eV": -3.9}}, "states_at_the_fermi_level_per_eV_per_atom": 0.35, "mean_states_per_eV_per_atom_in_ranges_from_the_fermi_level": {"−1.5 to 0 eV": 0.33, "−0.3 to 0 eV": 0.35, "0 to 0.3 eV": 0.38, "0 to 1.5 eV": 0.58}, "shares_at_the_fermi_level_percent": {"Sc 3d": 75, "S 3p": 5, "P 3p": 4, "the rest": 17}, "states_at_the_fermi_level_per_eV_per_atom_of_its_element": {"Sc 3d": 0.52, "Zn 3d": 0.007, "P 3p": 0.074, "S 3p": 0.066}}, "ground_state": {"method": "r²SCAN", "program": "our DFT code", "energy_above_hull_meV_per_atom": 64, "magnetic_order": "none"}, "notes_on_the_results": {"notes": ["Part of Sc 3d lies far down, among the s bands, which pull its lower mark down to −7.9 eV, so that isn't given as a value.", "Within 1.5 eV of the Fermi level the density of states, per eV and atom and averaged over about 0.1 eV, is highest (0.99) at the upper end of that range. Unaveraged, it is under 0.002, as in a gap or a very light band, from about −1.68 to −1.48 eV."]}, "run_times": {"this_property": ["Our DFT code, r²SCAN single point with density of states (12 atoms, 500 k-points, 2,916-point k-mesh for the density of states): 74 s on 16 vCPUs (Intel Xeon)."]}}